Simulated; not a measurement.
{"formula": "CoPt3", "space_group": "P4/mmm", "property": "Bader charges", "method": {"name": "r²SCAN, with Bader's analysis of the density", "program": "our DFT code", "known_error": "In our tests on over 100 crystals, our DFT code's and VASP's mean charges of an element differed by 0.01 e in the median, and by about 0.3 e at most, in perchlorates, where our DFT code's match a calculation with all the electrons."}, "notes": ["Sites are numbered by element in the order of the structure's list, and are given only where an element's atoms differ by 0.05 e or more.", "A Bader charge is not an oxidation state: in a salt it's usually smaller, and in an alloy it also counts how the atoms share the space.", "Our own script averages the atoms' charges, and gives any maximum of the density on a bond between two like atoms of a non-metal or metalloid to those atoms.", "Electrons between the atoms, as in an electride, count as an atom's unless the density has a maximum there.", "The values leave out spin–orbit coupling.", "The remaining notes are on the crystal's structure and ground state.", "r²SCAN puts the magnetic metals Cr, Fe and Co too low in energy beside many of their compounds, so one that has been made can seem unstable, most of all where that element is among its competing phases.", "r²SCAN can give a metal moments that are too large, or that the real one lacks, and can choose the wrong order."], "values": {"mean_charges_e": {"Co": 0.64, "Pt": -0.21}, "charges_of_unlike_sites_e": {"Pt1": -0.06, "Pt2": -0.29}, "mean_basin_volumes_Å3": {"Co": 9.7, "Pt": 15.9}}, "structure": {"cell": {"a": 2.722, "c": 7.73}, "sites": [["Co", "1a", 0, 0, 0], ["Pt", "1b", 0, 0, 0.5], ["Pt", "2h", 0.5, 0.5, 0.231]], "relaxed_in": "r²SCAN", "starting_structure": "a calculated one from the Alexandria database"}, "ground_state": {"method": "r²SCAN", "program": "our DFT code", "energy_above_hull_meV_per_atom": 23, "magnetic_order": "ferromagnetic"}, "notes_on_the_results": {"notes": ["The remaining notes are on the crystal's structure and ground state.", "The crystal lies 23 meV per atom above another structure of this formula, a measured one (COD 1524398) in space group Pm-3m."]}, "run_times": {"this_property": ["Our DFT code, r²SCAN single point with Bader charges (4 atoms, 4,624 k-points, spin-polarised): 1.9 min on 4 vCPUs (AMD EPYC)."]}}